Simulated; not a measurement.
{"formula": "Mg4PdIn", "space_group": "I4/mcm", "property": "electric field gradients and quadrupole couplings", "method": {"name": "r²SCAN", "program": "dft", "known_error": "In our tests on 74 crystals, 83 quadrupole couplings of various elements lay typically 10% from the measured ones, and within 25% four times in five, though small ones can be far off."}, "notes": ["The gradients are for atoms at rest. Vzz is the tensor's principal value of largest size. A coupling is the size of eQVzz/h, for the isotope's tabulated quadrupole moment Q (Stone, IAEA, INDC(NDS)-0833, 2021).", "Spin–orbit coupling is left out, which can move the gradients at and beside In. In our tests it moved some heavy elements' by next to nothing, and Bi's in Bi₂Se₃ by over half."], "caution": "Some of these results are doubtful; see the notes after them.", "values": {"sites": {"Mg": {"Vzz_1e21_V_per_m2": 1.71, "asymmetry": 0.57, "isotope": "25Mg", "quadrupole_coupling_size_MHz": 8.22, "highest_NQR_line_MHz": 2.34}, "Pd": {"Vzz_1e21_V_per_m2": null}, "In": {"Vzz_1e21_V_per_m2": -5.54, "asymmetry": 0.0, "Vzz_axis": "along c (towards a neighbouring Pd)", "isotope": "115In", "quadrupole_coupling_size_MHz": 103, "highest_NQR_line_MHz": 17.2}}}, "structure": {"cell": {"a": 6.71, "c": 11.349}, "sites": [["Mg", "16l", 0.1678, 0.6678, 0.141], ["Pd", "4a", 0, 0, 0.25], ["In", "4c", 0, 0, 0]], "relaxed_in": "r²SCAN", "starting_structure": "a calculated one from the Alexandria database"}, "ground_state": {"method": "r²SCAN", "program": "dft", "energy_above_hull_meV_per_atom": 51, "magnetic_order": "none"}, "notes_on_the_results": {"notes": ["In 10²¹ V/m², Vzz comes out as −1.11 (asymmetry 0.00) at Pd. That isn't given as a value, since it changes much with the k-points.", "By Löwdin's projections, In's p orbital along the axis of Vzz holds 1.14 electrons, and the two across it 1.25 each on average. These counts move charge from anions to cations, so they compare only between sites with like neighbours, and to about 0.03 electron. In our tests an imbalance of under 0.2 electron followed the gradient poorly.", "At Mg, a coarser mesh of k-points may change the gradient by up to a quarter, or by 0.04 × 10²¹ V/m² where it is small."]}, "run_times": {"this_property": ["r²SCAN single point with electric field gradients (12 atoms, 800 k-points): 9 s on 16 vCPUs (AMD EPYC).", "r²SCAN single point with electric field gradients (12 atoms, 432 k-points): 17 s on 4 vCPUs (AMD EPYC).", "r²SCAN single point (12 atoms, 432 k-points): 29 s on 4 vCPUs (AMD EPYC).", "Together these used 5.5 vCPU-minutes."]}}